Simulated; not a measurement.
{"formula": "Ir2Al5", "space_group": "P6_3/mmc", "property": "surface energy and work function", "of": {"face": "(1 0 -1 0)", "termination": "half a plane of Al, with Al at 0.35 Å beneath it as cut"}, "method": {"name": "r²SCAN on a slab", "program": "dft", "known_error": "In our r²SCAN tests, work functions were 0.2 eV too low on average and up to 0.7 (37 faces of 16 crystals), and five elements' mean surface energies within 21% of measurement; compounds' are untested."}, "notes": ["The surface stress is rough: in our test on one face of a metal, it went from 0.8 to 1.9 N/m with the mesh and the thickness.", "The cut leaves half of one plane on each side, and a face that ends in a whole plane can have very different values.", "The cut breaks 28.8 Al–Al (2.66 to 2.80 Å) and 25.6 Ir–Al (2.65 to 2.74 Å) bonds per nm², for the two new faces together.", "The slab is bare and stoichiometric. A learned potential (PET-OMat) chose its cut and starting positions, from which r²SCAN relaxed it. A reconstruction may have been missed, and no other thickness was tried.", "The values leave out spin–orbit coupling."], "structure": {"cell": {"a": 7.978, "c": 7.836}, "sites": [["Ir", "2c", "1/3", "2/3", 0.25], ["Ir", "6h", 0.8683, 0.7366, 0.25], ["Al", "2a", 0, 0, 0], ["Al", "6h", 0.5252, 0.0504, 0.25], ["Al", "12k", 0.1891, 0.3782, 0.0636]], "relaxed_in": "r²SCAN", "starting_structure": "a guess, made by putting other elements into another crystal's structure, and relaxing or resizing it with learned potentials", "slab": {"atoms": 56, "thickness_A": 13.8, "surface_cell": {"a": 7.84, "b": 7.98, "gamma": 90.0}}}, "values": {"surface_energy_J_per_m2": 1.56, "work_function_eV": 4.36, "tensile_surface_stress_averaged_over_directions_N_per_m": 2.6, "outer_atoms_move_out_from_slab_middle_A": {"Al": -0.08}}, "ground_state": {"method": "r²SCAN", "program": "dft", "energy_above_hull_meV_per_atom": 0, "magnetic_order": "none"}, "notes_on_the_results": {"notes": ["Another cut of this face gives 1.62 J/m², as the mean of its two sides."]}, "run_times": {"this_property": ["The learned potential PET-OMat, first guess at the structure, which DFT may not use (28 atoms): 13 s on 4 vCPUs (AMD EPYC).", "The learned potential PET-OMat, screening and relaxations of candidate slabs, 4 runs: from 2.1 min (at most 112 atoms, 1 face) to 5.4 min (at most 112 atoms, 9 faces) on 16 vCPUs (AMD EPYC), summing to 13 min.", "r²SCAN relaxation in a fixed cell, 6 runs (cell with vacuum): from 49 s (56 atoms, 25 k-points, 6 steps) to 8.0 min (112 atoms, 12 k-points, 8 steps) on 16 vCPUs, summing to 15 min.", "r²SCAN single point, 11 runs: from 20 s (28 atoms, 441 k-points) to 4.4 min (112 atoms, 20 k-points, cell with vacuum) on 16 vCPUs, summing to 23 min.", "Together these used 14 vCPU-hours.", "These runs were for 6 cuts of its faces together."]}}